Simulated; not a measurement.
{"formula": "Li3FeHP2O8", "space_group": "P-1", "property": "effective masses", "method": {"name": "r²SCAN+U without spin–orbit coupling or phonons, as the bare bands' conductivity masses, averaged over each edge's carriers at 300 K", "program": "The DFT code and BoltzTraP2 26.3.1"}, "notes": ["A carrier's mass is the harmonic mean over directions.", "The distance to the next band is the least at one k-point, among the states within 0.1 eV of the edge.", "The moments are held in their order, which a real crystal may have lost at 300 K. Another order, even of nearly the same energy, can halve or double a heavy mass.", "Values are capped at 50 mₑ. A heavier mass is only rough, and the interpolation's noise can make it far too light.", "These masses can depend strongly on the U, and with the same U two codes differed by a quarter in one of our tests. Real carriers in such a crystal may hop as small polarons, which are left out.", "The remaining notes are on the crystal's structure and ground state.", "In our tests on oxides, the gap in r²SCAN with a U missed measured ones by 0.5 eV on average, and was about as often too wide as too narrow.", "r²SCAN+U can choose the wrong magnetic order, or give one to a crystal that really has none."], "caution": "Some of these results are doubtful; see the notes after them.", "values": {"electron_mass_mₑ": "over 50", "electron_masses_by_direction_mₑ": {"along b": "over 50", "at 18° from [101]": "over 50", "at 16° from [10−1]": "over 50"}, "electron_density_of_states_mass_mₑ": 30, "effective_density_of_conduction_states_at_300_K_per_cm3": 4.2e+21, "distance_to_the_next_conduction_band_of_its_spin_eV": 0.05, "hole_mass_mₑ": "over 50", "hole_masses_by_direction_mₑ": {"at 21° from the normal to the ac plane": "over 50", "at 16° from [1−11]": "over 50", "at 18° from [10−1]": "over 50"}, "hole_density_of_states_mass_mₑ": 29, "effective_density_of_valence_states_at_300_K_per_cm3": 4e+21, "distance_to_the_next_valence_band_of_its_spin_eV": 1.23}, "structure": {"cell": {"a": 4.963, "b": 5.016, "c": 6.173, "alpha": 88.82, "beta": 89.61, "gamma": 67.66}, "sites": [["Li", "1a", 0, 0, 0], ["Li", "2i", 0.379, 0.2225, 0.7452], ["Fe", "1b", 0, 0, 0.5], ["H", "1c", 0, 0.5, 0], ["P", "2i", 0.3582, 0.3598, 0.2531], ["O", "2i", 0.216, 0.2953, 0.0433], ["O", "2i", 0.2391, 0.2484, 0.4492], ["O", "2i", 0.2742, 0.6876, 0.2608], ["O", "2i", 0.3123, 0.8094, 0.7637]], "relaxed_in": "r²SCAN+U (U = 2.5 eV on Fe)", "starting_structure": "a calculated one from the Materials Project"}, "ground_state": {"method": "r²SCAN+U", "program": "dft", "energy_above_hull_meV_per_atom": 30, "magnetic_order": "antiferromagnetic"}, "notes_on_the_results": {"notes": ["Electrons: 78 mₑ along b, 930 at 18° from [101] and 2400 at 16° from [10−1], with a harmonic mean of 210. Their density-of-states mass, with all bands and valleys, is 30.3 mₑ. At the edge's own wavevector, the next band of its spin lies 0.06 eV higher. Among the states within 0.1 eV of the edge, that vertical distance falls to about 0.05 eV.", "Holes: 190 mₑ at 21° from the normal to the ac plane, 420 at 16° from [1−11] and 620 at 18° from [10−1], with a harmonic mean of 330. Their density-of-states mass, with all bands and valleys, is 29.5 mₑ. At the edge's own wavevector, the next band of its spin lies 1.38 eV lower. Among the states within 0.1 eV of the edge, that vertical distance falls to about 1.23 eV.", "The magnetic cell is twice as large as the crystal's primitive cell. That folds the bands, so the next band can be the same one, brought from another wavevector."], "on_the_method": {"known_error": "We have no test on magnets or on bands as narrow as its electrons' and holes', whose masses depend strongly on the functional and the U, and whose real carriers often hop as small polarons."}}, "run_times": {"this_property": ["r²SCAN+U single point with band energies, 5 runs (30 atoms, 160 k-points, spin-polarised): from 30 s (bands at 1 k-point) to 86 s (bands at 320 k-points) on 16 vCPUs, summing to 3.9 min.", "BoltzTraP2, band interpolation and Boltzmann transport (30 atoms, 6 bands, 101 irreducible k-points): 4 s on 4 vCPUs (Intel Xeon).", "Together these used 63 vCPU-minutes."]}}